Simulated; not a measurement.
{"formula": "Zr8Co2IrCu", "space_group": "C222", "property": "magnetic ordering temperature, exchange couplings and magnons", "method": {"name": "r²SCAN linear response, with a classical Monte Carlo", "program": "The DFT code and UppASD 6.0.2"}, "notes": ["The spins are turned slightly, with all the electrons free to relax, and the energy is mapped on E = −Σ J e·e over pairs of unit vectors, so a positive J favours parallel spins.", "The Curie–Weiss temperature is much rougher than an ordering temperature, and can have the wrong sign where couplings compete.", "A coupling's neighbours are the number of such pairs that an atom of its first site has, on average.", "An element's sites are numbered as they come in the structure.", "The values leave out spin–orbit coupling.", "The remaining notes are on the crystal's structure and ground state.", "r²SCAN puts the magnetic metals Cr, Fe and Co too low in energy beside many of their compounds, so one that has been made can seem unstable, most of all where that element is among its competing phases.", "r²SCAN can give a metal moments that are too large, or that the real one lacks, and can choose the wrong order."], "caution": "Some of these results are doubtful; see the notes after them.", "structure": {"cell": {"a": 5.512, "b": 9.23, "c": 9.031}, "sites": [["Zr", "4k", 0.25, 0.25, 0.5778], ["Zr", "4k", 0.25, 0.25, 0.9181], ["Zr", "8l", 0.2471, 0.0839, 0.2477], ["Co", "2a", 0, 0, 0], ["Co", "2c", 0.5, 0, 0.5], ["Ir", "2b", 0, 0.5, 0], ["Cu", "2d", 0, 0, 0.5]], "relaxed_in": "r²SCAN", "starting_structure": "a calculated one, made by putting other elements into a structure from the Materials Project or the Crystallography Open Database and relaxing it with the learned potential PET-OMat"}, "values": {"curie_temperature_K": 142, "mean_field_temperature_K": 236, "curie_weiss_temperature_K": 109, "model_keeps_the_order": true, "magnon_bandwidth_meV": 225, "spin_wave_stiffness_meV_Å2": 2410, "exchange_stiffness_pJ_per_m": 1.5, "mean_spins_with_what_they_induce_μB": {"Co1": 0.64, "Co2": 0.99}, "chief_couplings": [{"pair": "Co1–Co2", "distance_Å": 5.29, "neighbours": 4, "spins": "opposed", "J_meV": -1.9}, {"pair": "Co1–Co2", "distance_Å": 6.46, "neighbours": 4, "spins": "opposed", "J_meV": -1.7}, {"pair": "Co1–Co1", "distance_Å": 5.38, "neighbours": 4, "spins": "parallel", "J_meV": 1.1}, {"pair": "Co1–Co1", "distance_Å": 5.51, "neighbours": 2, "spins": "parallel", "J_meV": -2.5}, {"pair": "Co2–Co2", "distance_Å": 5.38, "neighbours": 4, "spins": "parallel", "J_meV": 1.8}, {"pair": "Co2–Co2", "distance_Å": 5.51, "neighbours": 2, "spins": "parallel", "J_meV": 21.0}, {"pair": "Co2–Co2", "distance_Å": 11.02, "neighbours": 2, "spins": "parallel", "J_meV": 3.1}]}, "ground_state": {"method": "r²SCAN", "program": "dft", "energy_above_hull_meV_per_atom": 48, "magnetic_order": "ferrimagnetic"}, "notes_on_the_results": {"notes": ["In this calculation it is a metal. The moment on Zr1 (0.15 μB) counts as induced, and not as a spin. Induced moments are by Hirshfeld's partitioning.", "All of one atom's couplings add up to: Co1 +11.9, Co2 +71.7 meV. In such a sum each counts as positive where it favours this order. The model fades them out between 12 and 24 Å, and each sum is of the faded ones, though the chief couplings are given whole. In the model, parallel spins lie 14 meV per spin above this order, with the structure held.", "In the model this order is stable against every small turn, so no spiral, canting or other order lies lower.", "Moments this small change their size as they turn, which the model leaves out, so the temperatures may be wrong by a factor of two or more. In a ferrimagnet the Curie–Weiss temperature describes only the susceptibility far above the transition, and says little about the transition itself.", "The magnons are from linear spin-wave theory without anisotropy. Their stiffness is the geometric mean of three principal values that run from 1700 to 4900 meV Å². The higher magnons would be broadened by the electrons' spin flips. The model holds these small moments at a fixed size, so its magnons may be far off.", "The response is on a k-mesh of 500 points, with a smearing of 0.1 eV.", "A metal's distant couplings converge slowly. In our test on 142 metals of up to 16 atoms, by the force theorem, a k-mesh 1.5 times as fine, with the couplings faded out by 36 Å, changed the mean-field temperature by a median 1%. It changed those stiffnesses and magnon speeds that we would give as values by a median 3%, and one in ten by over 14%, and it reversed the order's stability against small turns in 9 of the metals."]}, "run_times": {"this_property": ["r²SCAN single point (12 atoms, 75 k-points, spin-polarised, light settings): 39 s on 4 vCPUs (AMD EPYC).", "r²SCAN single point with exchange couplings (12 atoms, 500 k-points, spin-polarised): 13 min on 60 vCPUs (Intel Xeon).", "UppASD, classical Heisenberg Monte Carlo temperature scan with the model's ground state and spin waves (2 spins and 508 couplings per cell, supercells of some thousands of spins): 4.9 min on 2 vCPUs (AMD EPYC).", "Together these used 13 vCPU-hours."]}}